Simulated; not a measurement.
{"formula": "Cu5ScS4", "space_group": "Immm", "property": "band gap", "method": {"name": "HSE06, without phonons or spin–orbit coupling, but for the values that name the coupling", "program": "dft", "known_error": "In our tests on 80 compounds of Cu or Ag, HSE06 missed the measured gap by 0.35 eV on average, and was usually too narrow."}, "values": {"band_gap_eV": 1.5, "gap_type": "direct", "valence_top_at": "Γ", "conduction_bottom_at": "Γ", "least_direct_gap_eV": 1.5, "band_gap_with_spin_orbit_eV": 1.5}, "structure": {"cell": {"a": 3.73, "b": 6.817, "c": 12.391}, "sites": [["Cu", "2a", 0, 0, 0], ["Cu", "8l", 0, 0.2122, 0.3185], ["Sc", "2d", 0.5, 0, 0.5], ["S", "4h", 0, 0.2693, 0.5], ["S", "4j", 0.5, 0, 0.2846]], "relaxed_in": "r²SCAN", "starting_structure": "a calculated one from the Alexandria database"}, "ground_state": {"method": "r²SCAN", "program": "dft", "energy_above_hull_meV_per_atom": 97, "band_gap_eV": 0.64, "magnetic_order": "none"}, "notes_on_the_results": {"notes": ["Spin–orbit coupling doesn't change the gap in r²SCAN on this structure, and so is taken not to change HSE06's."]}, "run_times": {"this_property": ["HSE06 single point with band energies (10 atoms, 135 k-points, bands at 11 k-points): 24 s on 16 vCPUs (AMD EPYC).", "r²SCAN+SOC single point with band energies (10 atoms, 96 k-points, with a search for the band edges over many further k-points): 10 s on 16 vCPUs (AMD EPYC).", "Together these used 9.1 vCPU-minutes.", "Of these, the runs added for a study of the band edges with spin–orbit coupling (methods run: r²SCAN+SOC) used 2.7 vCPU-minutes.", "A calculation may also rest on runs that weren't added for it."]}}